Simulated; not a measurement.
{"formula": "Lu3Ge4", "space_group": "Cmcm", "property": "orbital make-up of the electronic states", "method": {"name": "r²SCAN, with Löwdin's projections of the states", "program": "our DFT code", "known_error": "In our tests on 61 crystals, our DFT code and VASP agreed within 0.05 eV on a centre and 1 point on a share nine times in ten, but another choice of orbitals often changes a share by 10 to 60% of itself, and typically moves a centre by 0.1 eV, or by 0.3 for an early metal's d and 0.7 for a metal's p."}, "notes": ["Our DFT code projects the states on free atoms' orbitals, made orthogonal by Löwdin's method, and our own script averages over energy, so counts and shares are approximate.", "A shell's centre is the mean energy of the middle 80% of its filled states, over all its element's atoms, and its marks are the means around their 10% and 90% points. Its count includes its share of the bonds, so a formally empty shell has one too.", "Energies are from the Fermi level, and states are counted down to −12 eV, or −17 for Lu 5d, Ge 4s and Ge 4p. A shell may have gaps between its marks, so its centre is a mean and needn't be a level. Weight in a distant band can pull a mark far out, and the centre too.", "Densities of states are of both spins, and are converged to about 5%, except beside narrow peaks and in dips. Those at the Fermi level are averaged over about 0.1 eV, so beside a steep edge they take in its tail.", "The rest of the states lies in shells that aren't named, such as most elements' outer s, or in no orbital, as between the atoms. Most metals' empty p shells aren't projected on, so their neighbours' counts and shares take in part of that weight.", "The d shell of Lu is wide enough to take in part of the neighbours' states, so its weight in the filled states and at the Fermi level can be too high.", "r²SCAN puts Lu's filled 4f levels too high, so their centre is too shallow.", "These states are calculated without spin–orbit coupling, which would split Lu 4f."], "structure": {"cell": {"a": 3.96, "b": 10.421, "c": 14.007}, "sites": [["Lu", "4c", 0, 0.0521, 0.25], ["Lu", "8f", 0, 0.3337, 0.0969], ["Ge", "4a", 0, 0, 0], ["Ge", "4c", 0, 0.7822, 0.25], ["Ge", "8f", 0, 0.3764, 0.6087]], "relaxed_in": "r²SCAN", "starting_structure": "a calculated one from the Materials Project"}, "values": {"filled_shells": {"Lu 5d": {"electrons_per_atom": 2.2, "centre_eV": -2.76, "lower_mark_eV": -8.8, "upper_mark_eV": -0.5}, "Lu 4f": {"electrons_per_atom": 14.0, "centre_eV": -4.94, "lower_mark_eV": -5.0, "upper_mark_eV": -4.9}, "Ge 4s": {"electrons_per_atom": 1.3, "centre_eV": -8.55, "lower_mark_eV": -11.0, "upper_mark_eV": -3.5}, "Ge 4p": {"electrons_per_atom": 2.8, "centre_eV": -2.95, "lower_mark_eV": -7.2, "upper_mark_eV": -0.9}}, "states_at_the_fermi_level_per_eV_per_atom": 0.25, "mean_states_per_eV_per_atom_in_ranges_from_the_fermi_level": {"−1.5 to 0 eV": 0.5, "−0.3 to 0 eV": 0.28, "0 to 0.3 eV": 0.25, "0 to 1.5 eV": 0.32}, "shares_at_the_fermi_level_percent": {"Lu 5d": 60, "Ge 4p": 31, "Ge 4s": 4, "the rest": 4}, "states_at_the_fermi_level_per_eV_per_atom_of_its_element": {"Lu 5d": 0.35, "Lu 4f": 0.002, "Ge 4s": 0.018, "Ge 4p": 0.14}}, "ground_state": {"method": "r²SCAN", "program": "our DFT code", "energy_above_hull_meV_per_atom": 0, "magnetic_order": "none"}, "notes_on_the_results": {"notes": ["Within 1.5 eV of the Fermi level the density of states, per eV and atom and averaged over about 0.1 eV, is highest (0.70) at −1.20 eV. Within 1.5 eV of the Fermi level it is lowest (0.21) at +0.50 eV."]}, "run_times": {"this_property": ["Our DFT code, r²SCAN single point with density of states (14 atoms, 300 k-points, 1,620-point k-mesh for the density of states): 74 s on 16 vCPUs (AMD EPYC)."]}}